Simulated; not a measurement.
{"series": "On SnF₄(001), one Sn atom takes one HCOO after another", "what_changes": "their number", "about": "These values are gathered from the members' own records, and the series may have further members that aren't given here. A pair of members is compared in the methods that have both. The methods disagree on it if two put it in opposite orders, each by more than any stated margin, and it's otherwise too close to tell if one is within that margin. Signs are counted likewise. A percentage is null where the mean size is within the margin. Agreement between methods doesn't show that they're right.", "quantities": [{"quantity": "the energy to take up the last ligand from its acid, in eV", "methods_and_checks": ["A model of a step in thermal atomic layer etching. Materials and reagents are varied systematically, so this pair needn't be a known or workable etch. Each value is the energy of its equation's right side less the left, so a large positive one is a very unfavourable step. What isn't in square brackets is a gas. Each gas is the one written molecule, though some would condense or form dimers, as those of Al and Ga do strongly. Plane-wave PAW DFT, with no zero-point terms. Learned potentials proposed the structures, r²SCAN+rVV10 converged them, and any other method is a single point on those. RPBE has no dispersion term, so can put a state that dispersion binds, as it does a large adsorbed molecule, far too high. This sort missed our check against the temperatures at which chlorosilanes and TiCl₄ begin to etch fluoride powders, which tests only an order. Over 17 cases, the energy of an atom's whole removal from one flat face in r²SCAN+rVV10 put 28 of 38 like pairs (74%) in the measured order, where the mark was 75% and chance gives 50%. Those cases rest on seven slabs, and no other ligand or sort of surface was tested. With two or more ligands on the atom, one search alone can miss a far lower form. "], "members": [{"member": "1", "note": "[surface] + HCOOH → [Sn with 1 HCOO] + HF.", "r²SCAN+rVV10": 0.0, "HSE06-D3(BJ)": 0.12, "rev-vdW-DF2": -0.05, "RPBE": 0.3, "ωB97M-V": 0.0}, {"member": "2", "note": "[Sn with 1 HCOO] + HCOOH → [Sn with 2 HCOO] + HF.", "r²SCAN+rVV10": 0.07, "HSE06-D3(BJ)": 0.14, "rev-vdW-DF2": 0.04, "RPBE": 0.41, "ωB97M-V": 0.04}, {"member": "3", "note": "[Sn with 2 HCOO] + HCOOH → [Sn with 3 HCOO] + HF.", "r²SCAN+rVV10": 0.06, "HSE06-D3(BJ)": 0.05, "rev-vdW-DF2": 0.14, "RPBE": 0.57, "ωB97M-V": 0.03}, {"member": "4", "note": "[Sn with 3 HCOO] + HCOOH → [Sn with 4 HCOO] + HF. By a learned potential, the surface with 4 HCOO on its Sn atom and 4 F fewer is metastable by about 0.3 eV.", "r²SCAN+rVV10": -0.18, "HSE06-D3(BJ)": -0.14, "rev-vdW-DF2": -0.24, "RPBE": 0.08, "ωB97M-V": -0.17}], "agreement": {"margin": 0.03, "all methods but RPBE": {"on_each_member's_sign": {"agree": 2, "disagree": 1, "too_close_to_tell": 1}, "on_each_pair's_order": {"agree": 3, "disagree": 2, "too_close_to_tell": 1}}, "all methods": {"on_each_member's_sign": {"agree": 1, "disagree": 2, "too_close_to_tell": 1}, "on_each_pair's_order": {"agree": 3, "disagree": 2, "too_close_to_tell": 1}}, "HSE06-D3(BJ) against r²SCAN+rVV10": {"on_each_member's_sign": {"agree": 3, "disagree": 0, "too_close_to_tell": 1}, "on_each_pair's_order": {"agree": 3, "disagree": 1, "too_close_to_tell": 2}, "mean_difference": 0.055, "mean_absolute_difference_as_percent_of_the_mean_size": 77.4, "mean_absolute_difference_in_changes_between_members_as_percent_of_their_mean_size": 51.9}, "rev-vdW-DF2 against r²SCAN+rVV10": {"on_each_member's_sign": {"agree": 3, "disagree": 0, "too_close_to_tell": 1}, "on_each_pair's_order": {"agree": 5, "disagree": 0, "too_close_to_tell": 1}, "mean_difference": -0.015, "mean_absolute_difference_as_percent_of_the_mean_size": 71.0, "mean_absolute_difference_in_changes_between_members_as_percent_of_their_mean_size": 54.3}, "ωB97M-V against r²SCAN+rVV10": {"on_each_member's_sign": {"agree": 2, "disagree": 0, "too_close_to_tell": 2}, "on_each_pair's_order": {"agree": 4, "disagree": 0, "too_close_to_tell": 2}, "mean_difference": -0.0125, "mean_absolute_difference_as_percent_of_the_mean_size": 22.6, "mean_absolute_difference_in_changes_between_members_as_percent_of_their_mean_size": 18.5}, "RPBE against r²SCAN+rVV10": {"on_each_member's_sign": {"agree": 2, "disagree": 1, "too_close_to_tell": 1}, "on_each_pair's_order": {"agree": 5, "disagree": 0, "too_close_to_tell": 1}, "mean_difference": 0.352, "mean_absolute_difference_as_percent_of_the_mean_size": 454.8, "mean_absolute_difference_in_changes_between_members_as_percent_of_their_mean_size": 97.5}}}, {"quantity": "the energy for the atom to leave with its ligands, in eV", "methods_and_checks": ["A model of a step in thermal atomic layer etching. Materials and reagents are varied systematically, so this pair needn't be a known or workable etch. Each value is the energy of its equation's right side less the left, so a large positive one is a very unfavourable step. What isn't in square brackets is a gas. Each gas is the one written molecule, though some would condense or form dimers, as those of Al and Ga do strongly. Plane-wave PAW DFT, with no zero-point terms. Learned potentials proposed the structures, r²SCAN+rVV10 converged them, and any other method is a single point on those. RPBE has no dispersion term, so can put a state that dispersion binds, as it does a large adsorbed molecule, far too high. This sort missed our check against the temperatures at which chlorosilanes and TiCl₄ begin to etch fluoride powders, which tests only an order. Over 17 cases, the energy of an atom's whole removal from one flat face in r²SCAN+rVV10 put 28 of 38 like pairs (74%) in the measured order, where the mark was 75% and chance gives 50%. Those cases rest on seven slabs, and no other ligand or sort of surface was tested. With two or more ligands on the atom, one search alone can miss a far lower form. "], "members": [{"member": "1", "note": "[Sn with 1 HCOO] → [vacancy] + SnF₃(HCOO).", "r²SCAN+rVV10": 4.32, "HSE06-D3(BJ)": 3.76, "rev-vdW-DF2": 3.15, "RPBE": 1.14, "ωB97M-V": 4.11}, {"member": "2", "note": "[Sn with 2 HCOO] → [vacancy] + SnF₂(HCOO)₂.", "r²SCAN+rVV10": 3.91, "HSE06-D3(BJ)": 3.34, "rev-vdW-DF2": 2.83, "RPBE": 0.65, "ωB97M-V": 3.77}, {"member": "3", "note": "[Sn with 3 HCOO] → [vacancy] + SnF(HCOO)₃.", "r²SCAN+rVV10": 3.81, "HSE06-D3(BJ)": 3.32, "rev-vdW-DF2": 2.69, "RPBE": 0.28, "ωB97M-V": 3.73}, {"member": "4", "note": "[Sn with 4 HCOO] → [vacancy] + Sn(HCOO)₄. By a learned potential, the surface with 4 HCOO on its Sn atom and 4 F fewer is metastable by about 0.3 eV.", "r²SCAN+rVV10": 4.05, "HSE06-D3(BJ)": 3.59, "rev-vdW-DF2": 3.0, "RPBE": 0.49, "ωB97M-V": 3.99}], "agreement": {"margin": 0.03, "all methods but RPBE": {"on_each_member's_sign": {"agree": 4, "disagree": 0}, "on_each_pair's_order": {"agree": 5, "disagree": 0, "too_close_to_tell": 1}}, "all methods": {"on_each_member's_sign": {"agree": 4, "disagree": 0}, "on_each_pair's_order": {"agree": 4, "disagree": 1, "too_close_to_tell": 1}}, "HSE06-D3(BJ) against r²SCAN+rVV10": {"on_each_member's_sign": {"agree": 4, "disagree": 0}, "on_each_pair's_order": {"agree": 5, "disagree": 0, "too_close_to_tell": 1}, "mean_difference": -0.52, "mean_absolute_difference_as_percent_of_the_mean_size": 12.9, "mean_absolute_difference_in_changes_between_members_as_percent_of_their_mean_size": 24.0}, "rev-vdW-DF2 against r²SCAN+rVV10": {"on_each_member's_sign": {"agree": 4, "disagree": 0}, "on_each_pair's_order": {"agree": 6, "disagree": 0}, "mean_difference": -1.1, "mean_absolute_difference_as_percent_of_the_mean_size": 27.5, "mean_absolute_difference_in_changes_between_members_as_percent_of_their_mean_size": 24.0}, "ωB97M-V against r²SCAN+rVV10": {"on_each_member's_sign": {"agree": 4, "disagree": 0}, "on_each_pair's_order": {"agree": 6, "disagree": 0}, "mean_difference": -0.122, "mean_absolute_difference_as_percent_of_the_mean_size": 3.0, "mean_absolute_difference_in_changes_between_members_as_percent_of_their_mean_size": 30.5}, "RPBE against r²SCAN+rVV10": {"on_each_member's_sign": {"agree": 4, "disagree": 0}, "on_each_pair's_order": {"agree": 5, "disagree": 1}, "mean_difference": -3.38, "mean_absolute_difference_as_percent_of_the_mean_size": 84.1, "mean_absolute_difference_in_changes_between_members_as_percent_of_their_mean_size": 84.4}}}, {"quantity": "the energy of the whole removal from this site, in eV", "methods_and_checks": ["A model of a step in thermal atomic layer etching. Materials and reagents are varied systematically, so this pair needn't be a known or workable etch. Each value is the energy of its equation's right side less the left, so a large positive one is a very unfavourable step. What isn't in square brackets is a gas. Each gas is the one written molecule, though some would condense or form dimers, as those of Al and Ga do strongly. Plane-wave PAW DFT, with no zero-point terms. Learned potentials proposed the structures, r²SCAN+rVV10 converged them, and any other method is a single point on those. RPBE has no dispersion term, so can put a state that dispersion binds, as it does a large adsorbed molecule, far too high. This sort missed our check against the temperatures at which chlorosilanes and TiCl₄ begin to etch fluoride powders, which tests only an order. Over 17 cases, the energy of an atom's whole removal from one flat face in r²SCAN+rVV10 put 28 of 38 like pairs (74%) in the measured order, where the mark was 75% and chance gives 50%. Those cases rest on seven slabs, and no other ligand or sort of surface was tested. With two or more ligands on the atom, one search alone can miss a far lower form. "], "members": [{"member": "1", "note": "[surface] + HCOOH → [vacancy] + SnF₃(HCOO) + HF.", "r²SCAN+rVV10": 4.33, "HSE06-D3(BJ)": 3.87, "rev-vdW-DF2": 3.1, "RPBE": 1.44, "ωB97M-V": 4.12}, {"member": "2", "note": "[surface] + 2 HCOOH → [vacancy] + SnF₂(HCOO)₂ + 2 HF.", "r²SCAN+rVV10": 3.98, "HSE06-D3(BJ)": 3.6, "rev-vdW-DF2": 2.82, "RPBE": 1.36, "ωB97M-V": 3.81}, {"member": "3", "note": "[surface] + 3 HCOOH → [vacancy] + SnF(HCOO)₃ + 3 HF.", "r²SCAN+rVV10": 3.94, "HSE06-D3(BJ)": 3.62, "rev-vdW-DF2": 2.82, "RPBE": 1.56, "ωB97M-V": 3.8}, {"member": "4", "note": "[surface] + 4 HCOOH → [vacancy] + Sn(HCOO)₄ + 4 HF.", "r²SCAN+rVV10": 4.0, "HSE06-D3(BJ)": 3.75, "rev-vdW-DF2": 2.9, "RPBE": 1.85, "ωB97M-V": 3.89}], "agreement": {"margin": 0.03, "all methods but RPBE": {"on_each_member's_sign": {"agree": 4, "disagree": 0}, "on_each_pair's_order": {"agree": 4, "disagree": 0, "too_close_to_tell": 2}}, "all methods": {"on_each_member's_sign": {"agree": 4, "disagree": 0}, "on_each_pair's_order": {"agree": 2, "disagree": 3, "too_close_to_tell": 1}}, "HSE06-D3(BJ) against r²SCAN+rVV10": {"on_each_member's_sign": {"agree": 4, "disagree": 0}, "on_each_pair's_order": {"agree": 4, "disagree": 0, "too_close_to_tell": 2}, "mean_difference": -0.352, "mean_absolute_difference_as_percent_of_the_mean_size": 8.7, "mean_absolute_difference_in_changes_between_members_as_percent_of_their_mean_size": 58.0}, "rev-vdW-DF2 against r²SCAN+rVV10": {"on_each_member's_sign": {"agree": 4, "disagree": 0}, "on_each_pair's_order": {"agree": 4, "disagree": 0, "too_close_to_tell": 2}, "mean_difference": -1.15, "mean_absolute_difference_as_percent_of_the_mean_size": 28.4, "mean_absolute_difference_in_changes_between_members_as_percent_of_their_mean_size": 36.1}, "ωB97M-V against r²SCAN+rVV10": {"on_each_member's_sign": {"agree": 4, "disagree": 0}, "on_each_pair's_order": {"agree": 4, "disagree": 0, "too_close_to_tell": 2}, "mean_difference": -0.157, "mean_absolute_difference_as_percent_of_the_mean_size": 3.9, "mean_absolute_difference_in_changes_between_members_as_percent_of_their_mean_size": 27.7}, "RPBE against r²SCAN+rVV10": {"on_each_member's_sign": {"agree": 4, "disagree": 0}, "on_each_pair's_order": {"agree": 2, "disagree": 3, "too_close_to_tell": 1}, "mean_difference": -2.51, "mean_absolute_difference_as_percent_of_the_mean_size": 61.8, "mean_absolute_difference_in_changes_between_members_as_percent_of_their_mean_size": 206.7}}}, {"quantity": "the energy of the whole removal from the bulk crystal, in eV", "methods_and_checks": ["A model of a step in thermal atomic layer etching. Materials and reagents are varied systematically, so this pair needn't be a known or workable etch. Each value is the energy of its equation's right side less the left, so a large positive one is a very unfavourable step. What isn't in square brackets is a gas. Each gas is the one written molecule, though some would condense or form dimers, as those of Al and Ga do strongly. Plane-wave PAW DFT, with no zero-point terms. Learned potentials proposed the structures, r²SCAN+rVV10 converged them, and any other method is a single point on those. RPBE has no dispersion term, so can put a state that dispersion binds, as it does a large adsorbed molecule, far too high. This sort missed our check against the temperatures at which chlorosilanes and TiCl₄ begin to etch fluoride powders, which tests only an order. Over 17 cases, the energy of an atom's whole removal from one flat face in r²SCAN+rVV10 put 28 of 38 like pairs (74%) in the measured order, where the mark was 75% and chance gives 50%. Those cases rest on seven slabs, and no other ligand or sort of surface was tested. With two or more ligands on the atom, one search alone can miss a far lower form. "], "members": [{"member": "1", "note": "[Sn's share of the crystal] + HCOOH → SnF₃(HCOO) + HF.", "r²SCAN+rVV10": 1.89, "HSE06-D3(BJ)": 1.57, "rev-vdW-DF2": 1.29, "RPBE": 0.27, "ωB97M-V": 1.78}, {"member": "2", "note": "[Sn's share of the crystal] + 2 HCOOH → SnF₂(HCOO)₂ + 2 HF.", "r²SCAN+rVV10": 1.55, "HSE06-D3(BJ)": 1.3, "rev-vdW-DF2": 1.01, "RPBE": 0.19, "ωB97M-V": 1.47}, {"member": "3", "note": "[Sn's share of the crystal] + 3 HCOOH → SnF(HCOO)₃ + 3 HF.", "r²SCAN+rVV10": 1.51, "HSE06-D3(BJ)": 1.33, "rev-vdW-DF2": 1.01, "RPBE": 0.38, "ωB97M-V": 1.47}, {"member": "4", "note": "[Sn's share of the crystal] + 4 HCOOH → Sn(HCOO)₄ + 4 HF.", "r²SCAN+rVV10": 1.57, "HSE06-D3(BJ)": 1.45, "rev-vdW-DF2": 1.09, "RPBE": 0.67, "ωB97M-V": 1.56}], "agreement": {"margin": 0.03, "all methods but RPBE": {"on_each_member's_sign": {"agree": 4, "disagree": 0}, "on_each_pair's_order": {"agree": 4, "disagree": 0, "too_close_to_tell": 2}}, "all methods": {"on_each_member's_sign": {"agree": 4, "disagree": 0}, "on_each_pair's_order": {"agree": 2, "disagree": 3, "too_close_to_tell": 1}}, "HSE06-D3(BJ) against r²SCAN+rVV10": {"on_each_member's_sign": {"agree": 4, "disagree": 0}, "on_each_pair's_order": {"agree": 4, "disagree": 0, "too_close_to_tell": 2}, "mean_difference": -0.217, "mean_absolute_difference_as_percent_of_the_mean_size": 13.3, "mean_absolute_difference_in_changes_between_members_as_percent_of_their_mean_size": 57.8}, "rev-vdW-DF2 against r²SCAN+rVV10": {"on_each_member's_sign": {"agree": 4, "disagree": 0}, "on_each_pair's_order": {"agree": 4, "disagree": 0, "too_close_to_tell": 2}, "mean_difference": -0.53, "mean_absolute_difference_as_percent_of_the_mean_size": 32.5, "mean_absolute_difference_in_changes_between_members_as_percent_of_their_mean_size": 34.5}, "ωB97M-V against r²SCAN+rVV10": {"on_each_member's_sign": {"agree": 4, "disagree": 0}, "on_each_pair's_order": {"agree": 4, "disagree": 0, "too_close_to_tell": 2}, "mean_difference": -0.06, "mean_absolute_difference_as_percent_of_the_mean_size": 3.7, "mean_absolute_difference_in_changes_between_members_as_percent_of_their_mean_size": 29.3}, "RPBE against r²SCAN+rVV10": {"on_each_member's_sign": {"agree": 4, "disagree": 0}, "on_each_pair's_order": {"agree": 2, "disagree": 3, "too_close_to_tell": 1}, "mean_difference": -1.25, "mean_absolute_difference_as_percent_of_the_mean_size": 76.8, "mean_absolute_difference_in_changes_between_members_as_percent_of_their_mean_size": 206.0}}}]}